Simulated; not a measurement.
{"material": "amorphous SiO₂/largely crystalline HfO₂ with an oxide layer of 50% Ce and 50% Mg", "family": "dipole layers between amorphous silica and largely crystalline hafnia", "design": {"dopant": "Ce", "codopant": "Mg", "share": 50}, "added_cations_1e14_per_cm2": {"Ce": 3.63, "Mg": 3.63}, "method": "Learned potentials made this structure. NEP89 quenched the two films, and PET-MAD relaxed them, and then, with every mass set to 25 u, melted the middle of the stack at 5000 K, held it at 3200 K for 4.5 ps, cooled it to 1400 K in 9 ps and then to 100 K, and relaxed it. r²SCAN at 500 eV (PAW, Γ point, dipole correction) then relaxed it for up to 12 steps, towards 0.12 eV/Å. Atoms tagged 0 stayed where the potentials put them, and those tagged 2 moved as one body. The undoped stacks' and crystalline oxides' values were calculated beforehand in the DFT code, with the same PAW files. A threshold shift is the vacuum step of a blank, which is the same stack with a layer of HfO₂, less this stack's.", "check_against_measurements": "This method missed its check: for six elements, differences between mean shifts were 0.32 V off, where 0.25 was allowed and predicting no change gives 0.44. That supports a large change's direction, and not its size. The other quantities are unchecked. No measured shift was compared for Ce.", "limits": "There is no silicon channel, gate metal or fixed charge, and the layer was put at the interface by hand. The potentials have no explicit long-range electrostatics. PET-MAD's energies favour large dipoles more than r²SCAN's do, so it probably exaggerates differences between layers. The slab's free faces can set its gap. The melt's height is fixed by an assumed volume for each oxide, which the added thickness mostly repeats.", "note": "This is one small glass. Its step scatters from glass to glass by 0.6 to 1.2 V, depending on the layer, so only the mean of many is a prediction. A state's shares are as the DFT code divides it among the atoms, and another division would give other shares.", "zero_of_the_shifts": "The blank only adds HfO₂ to HfO₂, which should shift nothing, yet its vacuum step lies 0.26 ± 0.05 V from that of the stack with no layer, for an unknown cause. So the zero of these shifts is unsure by about that much, and those from the blank were mostly more negative than the measured ones.", "threshold_shift_of_all_cells_V": {"mean": -0.422, "standard_error": 0.064, "cells": 125, "mean_from_the_stack_with_no_layer": -0.147}, "r2SCAN": {"vacuum_step_hafnia_less_silica_eV": -1.045, "slab_gap_eV": 1.668, "highest_filled_state_shares": {"O": 0.95, "Si": 0.0, "Hf": 0.05, "Ce": 0.0, "Mg": 0.0}, "lowest_empty_state_shares": {"O": 0.04, "Si": 0.0, "Hf": 0.0, "Ce": 0.96, "Mg": 0.0}, "threshold_shift_V": -0.126, "largest_force_left_eV_per_angstrom": 0.478, "dopants": {"Ce": {"effective_coordination_number": 4.86, "oxygen_bond_angstrom": 2.227, "share_of_its_oxygens_on_Si": 0.25, "share_of_its_oxygens_on_Hf": 0.75}, "Mg": {"effective_coordination_number": 4.45, "oxygen_bond_angstrom": 2.003, "share_of_its_oxygens_on_Si": 0.4, "share_of_its_oxygens_on_Hf": 0.8}}, "Si_O_Si_bridges": 41, "oxygens_on_one_Si": 14, "O_O_bonds": 0}, "structure_from_the_learned_potentials": {"cell_angstrom": [10.5, 10.5, 29.0], "elements": "O O O O O Si Si O O O O O O O Si O O Si O O O Si Si Si Si O O Si O O O Si O Si O O O O O O O Si O O O Si O Si O O Si Si O O Si O Si O O Si Si O O O Si O Si O O Si O Si Hf Hf Hf Hf Hf O O O O Hf O O Hf O Hf Hf Hf O O O O Hf O Hf O O O O O O O O O O O O O O O Hf Hf O Hf O Hf O O O Hf O Hf O O O O Hf O Hf O Hf Hf Hf O O O O O O O O O Hf O Ce O Mg O O O Mg Ce O Ce Ce Mg O O O O Mg O O", "tags": "11101111001111100001111010001011000001101101100001000001001011000110000121212121212221212211122211122221221121121221221211112211111121221221221111111111111111111111", "positions_angstrom": [[2.513, 10.258, 10.496], [2.811, 8.398, 13.311], [2.329, 4.533, 10.196], [6.349, 4.383, 5.977], [6.853, 9.045, 9.401], [2.171, 7.282, 12.301], [2.786, 3.12, 10.855], [6.033, 6.698, 19.654], [3.03, 7.819, 6.329], [0.044, 4.913, 8.707], [10.493, 0.368, 10.034], [7.581, 0.081, 11.42], [7.763, 0.376, 15.738], [3.398, 3.205, 12.351], [2.564, 10.442, 18.673], [4.617, 9.996, 6.498], [5.6, 1.878, 5.983], [1.66, 4.864, 8.764], [2.139, 3.711, 7.731], [0.615, 7.189, 12.791], [7.316, 7.817, 11.678], [7.02, 1.586, 11.812], [2.48, 8.873, 9.657], [7.954, 4.515, 6.241], [6.983, 6.271, 11.156], [3.749, 8.804, 8.678], [10.024, 2.492, 7.663], [2.183, 3.877, 6.111], [6.255, 2.328, 10.538], [4.959, 3.397, 8.057], [1.017, 0.272, 12.569], [9.028, 3.877, 11.553], [3.728, 3.622, 5.681], [8.817, 10.15, 6.377], [9.662, 0.844, 5.646], [1.021, 2.878, 5.515], [1.15, 9.013, 8.676], [4.192, 2.441, 14.89], [6.556, 6.46, 9.582], [2.187, 6.271, 8.169], [10.374, 4.143, 12.389], [4.403, 9.156, 16.728], [5.723, 0.973, 8.456], [9.274, 8.713, 10.223], [1.464, 2.214, 10.992], [6.803, 7.678, 8.528], [1.872, 5.429, 5.702], [10.202, 9.527, 9.16], [5.679, 7.827, 7.359], [4.211, 7.573, 16.311], [5.149, 3.364, 6.429], [10.038, 2.383, 6.035], [9.385, 9.998, 7.879], [8.171, 4.303, 7.857], [5.798, 0.552, 6.874], [3.782, 2.262, 9.93], [9.48, 3.697, 8.605], [8.848, 3.365, 5.495], [8.119, 2.717, 12.28], [4.233, 8.568, 7.164], [7.763, 9.094, 10.755], [9.215, 3.19, 10.087], [7.244, 10.468, 6.494], [8.555, 5.945, 5.725], [9.135, 7.288, 6.444], [5.664, 9.173, 17.724], [5.228, 2.283, 9.251], [8.223, 7.359, 7.803], [0.26, 7.228, 6.622], [1.817, 6.752, 6.657], [8.934, 8.699, 5.643], [1.225, 0.621, 11.023], [0.856, 1.574, 23.069], [9.839, 0.343, 15.974], [3.451, 3.325, 21.984], [9.934, 8.732, 19.312], [8.699, 6.824, 21.961], [1.258, 0.408, 15.121], [2.334, 5.073, 21.688], [3.134, 1.345, 18.028], [7.58, 5.075, 21.676], [5.968, 1.296, 15.269], [4.822, 3.329, 23.457], [7.264, 10.319, 23.494], [6.116, 1.573, 23.08], [1.036, 10.374, 19.211], [3.452, 6.826, 21.981], [0.824, 5.198, 13.783], [8.697, 10.324, 21.96], [2.008, 3.322, 23.505], [8.987, 3.269, 19.905], [0.952, 5.245, 17.836], [9.706, 5.628, 14.811], [6.116, 5.074, 23.077], [10.066, 3.324, 23.436], [0.86, 5.072, 23.071], [3.308, 6.608, 19.533], [2.951, 9.242, 17.592], [3.65, 10.344, 19.876], [4.861, 1.581, 21.498], [4.862, 8.575, 21.497], [7.265, 6.825, 23.492], [2.007, 6.825, 23.497], [4.928, 5.658, 14.638], [7.58, 8.574, 21.673], [10.108, 1.578, 21.479], [3.689, 3.341, 19.855], [9.226, 6.705, 19.789], [10.109, 8.578, 21.481], [3.496, 4.929, 17.534], [9.994, 9.068, 14.937], [6.118, 8.572, 23.076], [2.415, 6.74, 17.659], [7.264, 3.326, 23.494], [0.86, 8.576, 23.068], [6.093, 1.506, 13.149], [3.449, 10.328, 21.98], [4.82, 10.328, 23.452], [6.743, 3.193, 15.552], [2.006, 10.325, 23.501], [7.417, 10.431, 18.031], [2.399, 7.637, 10.719], [4.91, 1.653, 19.33], [8.978, 10.494, 19.856], [10.067, 6.826, 23.435], [4.82, 6.826, 23.457], [0.952, 3.178, 19.327], [7.195, 3.361, 17.513], [2.705, 5.849, 12.924], [10.174, 4.81, 19.372], [1.681, 6.645, 15.603], [10.093, 1.628, 19.21], [8.698, 3.325, 21.961], [4.752, 5.069, 19.261], [2.333, 1.577, 21.686], [10.109, 5.073, 21.483], [0.676, 7.735, 18.098], [2.336, 8.578, 21.687], [4.859, 5.079, 21.498], [6.316, 0.217, 19.675], [10.064, 10.33, 23.434], [7.58, 1.574, 21.682], [7.68, 7.152, 16.495], [7.568, 6.547, 18.422], [6.107, 3.338, 19.222], [2.022, 3.292, 17.368], [6.125, 5.236, 17.583], [1.001, 9.196, 13.718], [5.919, 1.491, 17.409], [7.86, 8.535, 18.868], [8.461, 1.745, 17.916], [5.893, 6.436, 16.061], [5.216, 4.08, 13.458], [9.494, 9.692, 17.473], [2.365, 1.744, 14.003], [9.899, 7.226, 16.027], [5.842, 8.717, 19.786], [4.601, 10.218, 15.541], [8.695, 4.847, 17.928], [8.288, 5.308, 11.323], [5.823, 5.514, 11.969], [3.399, 6.95, 14.577], [1.516, 3.572, 14.885], [0.365, 1.756, 17.215]]}, "structure_after_r2SCAN": {"cell_angstrom": [10.5, 10.5, 29.0], "elements": "O O O O O Si Si O O O O O O O Si O O Si O O O Si Si Si Si O O Si O O O Si O Si O O O O O O O Si O O O Si O Si O O Si Si O O Si O Si O O Si Si O O O Si O Si O O Si O Si Hf Hf Hf Hf Hf O O O O Hf O O Hf O Hf Hf Hf O O O O Hf O Hf O O O O O O O O O O O O O O O Hf Hf O Hf O Hf O O O Hf O Hf O O O O Hf O Hf O Hf Hf Hf O O O O O O O O O Hf O Ce O Mg O O O Mg Ce O Ce Ce Mg O O O O Mg O O", "tags": "11101111001111100001111010001011000001101101100001000001001011000110000121212121212221212211122211122221221121121221221211112211111121221221221111111111111111111111", "positions_angstrom": [[2.535, 10.298, 10.467], [2.479, 8.489, 13.283], [2.346, 4.585, 10.174], [6.349, 4.383, 5.977], [6.844, 9.052, 9.394], [1.839, 7.426, 12.234], [2.819, 3.178, 10.792], [5.396, 6.886, 19.545], [3.03, 7.819, 6.329], [0.044, 4.913, 8.707], [10.535, 0.406, 9.978], [7.465, 0.104, 11.46], [7.069, 0.487, 15.658], [3.376, 3.43, 12.258], [1.906, 10.619, 18.554], [4.617, 9.996, 6.498], [5.6, 1.878, 5.983], [1.66, 4.864, 8.764], [2.139, 3.711, 7.731], [0.236, 7.536, 12.612], [7.318, 7.843, 11.691], [6.88, 1.613, 11.836], [2.473, 8.903, 9.641], [7.954, 4.515, 6.241], [6.99, 6.293, 11.182], [3.749, 8.804, 8.678], [10.024, 2.492, 7.663], [2.183, 3.877, 6.111], [6.236, 2.373, 10.514], [4.959, 3.397, 8.057], [0.975, 0.378, 12.52], [8.962, 3.848, 11.583], [3.728, 3.622, 5.681], [8.817, 10.15, 6.377], [9.662, 0.844, 5.646], [1.021, 2.878, 5.515], [1.15, 9.013, 8.676], [3.617, 2.535, 14.679], [6.564, 6.473, 9.603], [2.187, 6.271, 8.169], [10.253, 4.079, 12.548], [3.759, 9.273, 16.658], [5.723, 0.973, 8.456], [9.252, 8.788, 10.25], [1.488, 2.274, 11.007], [6.803, 7.678, 8.528], [1.872, 5.429, 5.702], [10.202, 9.527, 9.16], [5.679, 7.827, 7.359], [3.572, 7.686, 16.276], [5.149, 3.364, 6.429], [10.038, 2.383, 6.035], [9.385, 9.998, 7.879], [8.171, 4.303, 7.857], [5.798, 0.552, 6.874], [3.762, 2.252, 9.897], [9.48, 3.697, 8.605], [8.848, 3.365, 5.495], [8.028, 2.701, 12.302], [4.233, 8.568, 7.164], [7.722, 9.133, 10.766], [9.234, 3.202, 10.11], [7.244, 10.468, 6.494], [8.555, 5.945, 5.725], [9.135, 7.288, 6.444], [5.005, 9.322, 17.662], [5.224, 2.284, 9.235], [8.223, 7.359, 7.803], [0.26, 7.228, 6.622], [1.817, 6.752, 6.657], [8.934, 8.699, 5.643], [1.252, 0.662, 10.977], [0.16, 1.782, 22.938], [9.126, 0.769, 15.907], [2.754, 3.532, 21.853], [9.286, 8.95, 19.184], [8.003, 7.032, 21.83], [0.205, 1.5, 14.791], [1.638, 5.28, 21.558], [2.491, 1.506, 17.897], [6.883, 5.283, 21.546], [5.251, 1.372, 15.16], [4.125, 3.536, 23.327], [6.567, 10.526, 23.363], [5.419, 1.78, 22.95], [0.388, 10.534, 19.114], [2.755, 7.034, 21.851], [0.269, 5.636, 13.847], [8.001, 10.532, 21.829], [1.312, 3.529, 23.374], [8.269, 3.46, 19.754], [0.344, 5.438, 17.787], [9.019, 6.2, 14.547], [5.42, 5.282, 22.947], [9.37, 3.531, 23.305], [0.164, 5.279, 22.94], [2.642, 6.827, 19.42], [2.284, 9.413, 17.467], [2.988, 10.531, 19.755], [4.165, 1.788, 21.368], [4.165, 8.782, 21.366], [6.568, 7.032, 23.361], [1.31, 7.032, 23.367], [4.477, 5.831, 14.517], [6.884, 8.781, 21.542], [9.412, 1.785, 21.348], [3.007, 3.549, 19.681], [8.583, 6.904, 19.653], [9.412, 8.786, 21.35], [2.873, 5.161, 17.41], [9.667, 9.552, 14.857], [5.421, 8.779, 22.945], [1.745, 6.935, 17.568], [6.568, 3.533, 23.363], [0.164, 8.783, 22.938], [5.851, 1.6, 13.098], [2.753, 10.535, 21.85], [4.124, 10.535, 23.322], [6.158, 3.343, 15.43], [1.309, 10.532, 23.371], [6.77, 10.592, 17.894], [2.286, 7.681, 10.692], [4.26, 1.836, 19.206], [8.301, 10.706, 19.712], [9.371, 7.033, 23.304], [4.124, 7.033, 23.326], [0.272, 3.393, 19.291], [6.559, 3.542, 17.418], [2.15, 5.962, 12.897], [9.497, 5.007, 19.257], [1.022, 6.932, 15.462], [9.428, 1.842, 19.143], [8.001, 3.532, 21.83], [4.102, 5.27, 19.132], [1.636, 1.784, 21.555], [9.412, 5.28, 21.352], [-0.021, 7.935, 17.934], [1.639, 8.785, 21.557], [4.162, 5.286, 21.367], [5.667, 0.418, 19.543], [9.368, 10.538, 23.304], [6.883, 1.781, 21.552], [7.052, 7.422, 16.415], [6.932, 6.742, 18.325], [5.443, 3.523, 19.098], [1.41, 3.492, 17.352], [5.504, 5.42, 17.46], [0.602, 9.283, 13.532], [5.263, 1.684, 17.275], [7.224, 8.726, 18.762], [7.874, 1.917, 17.675], [5.301, 6.662, 15.978], [5.055, 4.179, 13.518], [8.85, 9.883, 17.307], [1.571, 2.45, 13.675], [9.203, 7.739, 15.888], [5.21, 8.906, 19.701], [4.003, 10.279, 15.443], [8.048, 5.027, 17.798], [8.297, 5.313, 11.336], [5.849, 5.553, 12.03], [2.891, 7.004, 14.531], [1.056, 4.149, 15.016], [-0.216, 1.919, 17.254]]}, "run_times": ["melt and quench of 2 cells with the learned potential PET-MAD, 64 runs (164 atoms): 2,116 to 5,305 s each on 4 vCPUs (AMD EPYC, Intel Xeon).", "r²SCAN relaxation, 128 runs (164 atoms): 418 to 20,547 s each on 16 vCPUs (AMD EPYC, Intel Xeon).", "HSE06 single point, 4 runs (164 atoms): 503 to 865 s each on 16 vCPUs (AMD EPYC, Intel Xeon)."]}